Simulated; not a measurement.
{"material": "amorphous Ga₀.₆Si₀.₄O₁.₄₆N₀.₁₆ on 4H-SiC", "family": "amorphous insulators on GaN and silicon carbide", "design": {"channel": "4H-SiC", "host": "Ga", "guest": "Si", "share": 0.4, "nitrogen": 0.1}, "what": "one cell of amorphous Ga₀.₆Si₀.₄O₁.₄₆N₀.₁₆", "formula": "Ga27N7O66Si18", "method": "Quenched from the melt with the learned potential PET-MAD, which also gave the vibrations, and relaxed with its cell in r²SCAN (our DFT code). The gap with vibrations is from one snapshot, so its difference from the gap at rest is noisy. A gap is at Γ. It passes over one filled level for every 20 anions, and up to as many empty ones that are spread over fewer than ten atoms. The optical permittivity is from r²SCAN in VASP.", "check_against_measurements": {"summary": "Barriers for holes were compared with 18 photoemission values from three groups, mostly of simple oxides on GaN. A change of insulator within one group's values was 0.63 eV off, against 1.03 eV for predicting no change, but among the metal oxides alone it was hardly better than predicting no change. Barriers for electrons failed the same check (1.6 eV off, no better than no change), and oxynitrides, the interface's own dipole and the other properties are unchecked.", "properties": {"barrier for holes": {"bar": "missed, with an error in a change of 0.63 eV, where 0.5 was allowed and predicting no change gives 1.03", "least_change_taken_as_resolved": "0.65 eV"}}, "failed": {"barrier for electrons": "an error in a change of 1.63 eV, against a bar of 0.50 and 1.60 for predicting no change"}}, "known_limit": "Against 12 measured cases on GaN and SiC, ten of this method's conduction edges were within about 0.8 eV, as often high as low. MgO's was about 3 eV too low, and that of an oxide of Al and Ti 1.5 eV too high. So a change in the barrier for electrons between insulators was no better than predicting none.", "caveats": ["By our own rule, a cell is partly crystallised if its cations' strongest Bragg peak is over half a perfect crystal's. Glassy ones have 0.15 to 0.4 of it, and some lie between.", "The hybrid's gaps of these glasses can miss those of real films by about 2 eV either way. Silica's is 9.9 eV against a measured 8.9 (Afanas'ev and Stesmans, 2000), and MgO's barriers on GaN are 2.3 eV for holes and 0.1 for electrons, against a measured 1.2 and 2.8 (Supardan and colleagues, 2019)."], "quench_ps": 15.0, "partly_crystallised": false, "density_g_cm3": 3.572, "optical_permittivity_zz": 2.764, "gap_ev": {"r2scan": 3.174, "hse06": 4.212, "dielectric_dependent_pbe0": 6.015, "dielectric_dependent_pbe0_with_vibrations": 5.791}, "cations": {"Ga": {"anions_around": 4.074, "median_bond_angstrom": 1.869}, "Si": {"anions_around": 4.0, "median_bond_angstrom": 1.629}}, "largest_force_left_ev_angstrom": 0.045, "structure_from_learned_potential": {"lattice_angstrom": [[11.862, 0.0, 0.0], [0.0, 11.862, 0.0], [0.0, 0.0, 11.862]], "sites_fractional": [["O", 0.352, 0.5867, 0.4618], ["Ga", 0.4413, 0.6308, 0.5714], ["O", 0.9111, 0.2945, 0.3035], ["O", 0.6177, 0.582, 0.338], ["Ga", 0.669, 0.6623, 0.6292], ["O", 0.8347, 0.9588, 0.7219], ["Ga", 0.6944, 0.139, 0.0349], ["O", 0.751, 0.8164, 0.1754], ["O", 0.3612, 0.9342, 0.2247], ["Ga", 0.0029, 0.5855, 0.9713], ["O", 0.073, 0.4421, 0.9591], ["O", 0.8016, 0.0578, 0.9573], ["N", 0.6166, 0.2751, 0.6413], ["O", 0.0799, 0.9162, 0.9331], ["O", 0.5591, 0.8629, 0.3057], ["O", 0.0331, 0.1035, 0.3435], ["O", 0.5605, 0.7307, 0.5324], ["O", 0.705, 0.4746, 0.0212], ["Ga", 0.2308, 0.4227, 0.921], ["Ga", 0.63, 0.9045, 0.165], ["O", 0.3715, 0.6975, 0.6933], ["O", 0.8287, 0.1772, 0.13], ["O", 0.7189, 0.7317, 0.7564], ["O", 0.3113, 0.7373, 0.2982], ["O", 0.2111, 0.0526, 0.8028], ["Ga", 0.645, 0.4336, 0.3378], ["Si", 0.3794, 0.453, 0.148], ["O", 0.8438, 0.3624, 0.8849], ["Ga", 0.3644, 0.0158, 0.5548], ["Ga", 0.1603, 0.1911, 0.0371], ["O", 0.2066, 0.0742, 0.1204], ["Si", 0.2849, 0.6118, 0.349], ["O", 0.4689, 0.8266, 0.848], ["Ga", 0.1477, 0.1589, 0.4376], ["Si", 0.2541, 0.8423, 0.2398], ["O", 0.9862, 0.7228, 0.0726], ["O", 0.9378, 0.8458, 0.5537], ["Ga", 0.0329, 0.3967, 0.236], ["O", 0.2589, 0.2617, 0.9338], ["Si", 0.7738, 0.4774, 0.9016], ["O", 0.2026, 0.0741, 0.5557], ["O", 0.5147, 0.4459, 0.1276], ["O", 0.5327, 0.875, 0.0518], ["Si", 0.83, 0.7173, 0.8338], ["O", 0.6794, 0.4901, 0.8065], ["Si", 0.153, 0.924, 0.82], ["O", 0.6388, 0.0658, 0.1607], ["Ga", 0.1149, 0.7915, 0.0165], ["N", 0.4598, 0.1333, 0.5409], ["Ga", 0.7118, 0.2482, 0.5204], ["Ga", 0.6187, 0.4202, 0.6914], ["O", 0.2539, 0.5071, 0.7954], ["O", 0.7888, 0.5754, 0.5911], ["O", 0.6124, 0.9977, 0.8758], ["N", 0.2401, 0.8143, 0.8054], ["Si", 0.0169, 0.6074, 0.3535], ["Ga", 0.2342, 0.654, 0.8096], ["O", 0.1346, 0.6608, 0.9344], ["O", 0.8109, 0.8219, 0.9296], ["O", 0.9997, 0.5467, 0.233], ["O", 0.9114, 0.3923, 0.6141], ["O", 0.9215, 0.3765, 0.1119], ["Ga", 0.934, 0.0828, 0.0373], ["Si", 0.8351, 0.3014, 0.188], ["O", 0.1442, 0.8896, 0.299], ["N", 0.0248, 0.1802, 0.9636], ["O", 0.8905, 0.9415, 0.3612], ["Si", 0.5062, 0.9309, 0.9302], ["O", 0.3382, 0.5353, 0.2483], ["O", 0.3859, 0.9347, 0.678], ["Ga", 0.319, 0.9873, 0.0765], ["Ga", 0.9678, 0.3241, 0.9611], ["Ga", 0.1198, 0.0992, 0.6846], ["N", 0.4003, 0.0274, 0.9529], ["O", 0.4895, 0.0825, 0.3181], ["O", 0.4219, 0.221, 0.7609], ["O", 0.3134, 0.4809, 0.0352], ["O", 0.2373, 0.8339, 0.1011], ["O", 0.7532, 0.3983, 0.4587], ["Ga", 0.6131, 0.171, 0.2834], ["Si", 0.3737, 0.824, 0.7497], ["O", 0.6134, 0.2665, 0.0147], ["Ga", 0.0152, 0.9625, 0.2715], ["Si", 0.9702, 0.2709, 0.5952], ["O", 0.0644, 0.27, 0.499], ["O", 0.3505, 0.3267, 0.1985], ["O", 0.1359, 0.2823, 0.1651], ["Si", 0.8516, 0.4792, 0.524], ["O", 0.3796, 0.9192, 0.4372], ["N", 0.862, 0.594, 0.8991], ["O", 0.9411, 0.7634, 0.7623], ["O", 0.7563, 0.7772, 0.4452], ["O", 0.1509, 0.6179, 0.3775], ["O", 0.2729, 0.209, 0.3575], ["O", 0.1609, 0.3969, 0.3286], ["Ga", 0.419, 0.2457, 0.4353], ["Ga", 0.7556, 0.9528, 0.8516], ["Ga", 0.8904, 0.155, 0.3873], ["Si", 0.2329, 0.3047, 0.2618], ["O", 0.9542, 0.9553, 0.1259], ["O", 0.4078, 0.3405, 0.5631], ["O", 0.0218, 0.2109, 0.7059], ["O", 0.9606, 0.7323, 0.3611], ["N", 0.7003, 0.3454, 0.2099], ["O", 0.0591, 0.9448, 0.7123], ["O", 0.8658, 0.1923, 0.5416], ["Ga", 0.8672, 0.8212, 0.0829], ["Ga", 0.6241, 0.727, 0.3868], ["O", 0.9496, 0.5264, 0.4432], ["O", 0.5466, 0.3012, 0.3589], ["Ga", 0.3448, 0.145, 0.8645], ["Si", 0.4537, 0.9533, 0.3312], ["Si", 0.9356, 0.8768, 0.6847], ["Si", 0.4715, 0.2393, 0.6357], ["Si", 0.6288, 0.3831, 0.0863], ["Si", 0.8814, 0.8222, 0.4294], ["O", 0.556, 0.5459, 0.6339], ["O", 0.7304, 0.1569, 0.3886]]}, "structure_after_r2scan": {"lattice_angstrom": [[11.826, 0.17, -0.02], [0.17, 11.449, -0.118], [-0.02, -0.118, 12.164]], "sites_fractional": [["O", 0.3561, 0.583, 0.4598], ["Ga", 0.4475, 0.6241, 0.5666], ["O", 0.9084, 0.2919, 0.3047], ["O", 0.6181, 0.5923, 0.3385], ["Ga", 0.6671, 0.6685, 0.6328], ["O", 0.8322, 0.9666, 0.7251], ["Ga", 0.6918, 0.1391, 0.0398], ["O", 0.7546, 0.8167, 0.1709], ["O", 0.3611, 0.9344, 0.2207], ["Ga", 0.0009, 0.5855, 0.9636], ["O", 0.0702, 0.438, 0.9595], ["O", 0.8009, 0.0605, 0.959], ["N", 0.622, 0.266, 0.6423], ["O", 0.0845, 0.9166, 0.9309], ["O", 0.5574, 0.8654, 0.3014], ["O", 0.046, 0.1115, 0.3432], ["O", 0.56, 0.7359, 0.5346], ["O", 0.6991, 0.4855, 0.0262], ["Ga", 0.2291, 0.4193, 0.926], ["Ga", 0.626, 0.9001, 0.1625], ["O", 0.378, 0.6847, 0.6906], ["O", 0.827, 0.1726, 0.1335], ["O", 0.7131, 0.7377, 0.7605], ["O", 0.3193, 0.7328, 0.2967], ["O", 0.2113, 0.0532, 0.798], ["Ga", 0.6439, 0.4388, 0.3425], ["Si", 0.373, 0.4481, 0.1496], ["O", 0.8336, 0.3552, 0.8956], ["Ga", 0.3655, 0.0096, 0.5538], ["Ga", 0.1601, 0.1878, 0.0373], ["O", 0.2005, 0.0639, 0.1178], ["Si", 0.2844, 0.6105, 0.3526], ["O", 0.4735, 0.8177, 0.844], ["Ga", 0.1536, 0.1685, 0.4417], ["Si", 0.2592, 0.836, 0.233], ["O", 0.9902, 0.7179, 0.0682], ["O", 0.9337, 0.8641, 0.5526], ["Ga", 0.0302, 0.3931, 0.241], ["O", 0.2596, 0.2563, 0.9373], ["Si", 0.7657, 0.4784, 0.9076], ["O", 0.2053, 0.0737, 0.5557], ["O", 0.5082, 0.4537, 0.1315], ["O", 0.5321, 0.8665, 0.0491], ["Si", 0.8286, 0.7181, 0.8299], ["O", 0.6701, 0.4899, 0.8143], ["Si", 0.1541, 0.9231, 0.8186], ["O", 0.6323, 0.0668, 0.1602], ["Ga", 0.1179, 0.7894, 0.0144], ["N", 0.4661, 0.1243, 0.5405], ["Ga", 0.7125, 0.2481, 0.5176], ["Ga", 0.6216, 0.414, 0.698], ["O", 0.2598, 0.4944, 0.8006], ["O", 0.7962, 0.6014, 0.5801], ["O", 0.61, 0.9965, 0.8825], ["N", 0.245, 0.8099, 0.8009], ["Si", 0.0168, 0.6117, 0.3595], ["Ga", 0.237, 0.6468, 0.8072], ["O", 0.1312, 0.6595, 0.9225], ["O", 0.8176, 0.8252, 0.9269], ["O", 0.9995, 0.5497, 0.2413], ["O", 0.9033, 0.3987, 0.6162], ["O", 0.9185, 0.3765, 0.1173], ["Ga", 0.9344, 0.0808, 0.0369], ["Si", 0.8334, 0.3013, 0.1916], ["O", 0.1443, 0.8773, 0.2892], ["N", 0.0252, 0.1761, 0.9648], ["O", 0.8982, 0.9634, 0.3606], ["Si", 0.5064, 0.9229, 0.9299], ["O", 0.3259, 0.5231, 0.2538], ["O", 0.3907, 0.9265, 0.6735], ["Ga", 0.3197, 0.98, 0.0721], ["Ga", 0.9622, 0.3229, 0.9676], ["Ga", 0.1205, 0.0985, 0.6804], ["N", 0.3959, 0.0205, 0.9505], ["O", 0.4856, 0.0918, 0.3178], ["O", 0.4251, 0.2132, 0.7584], ["O", 0.3041, 0.4815, 0.042], ["O", 0.2444, 0.821, 0.0973], ["O", 0.7511, 0.406, 0.4621], ["Ga", 0.6129, 0.1763, 0.2824], ["Si", 0.3787, 0.8159, 0.7468], ["O", 0.6112, 0.2723, 0.0184], ["Ga", 0.0253, 0.9709, 0.265], ["Si", 0.9681, 0.2733, 0.5957], ["O", 0.0713, 0.2801, 0.5125], ["O", 0.3507, 0.3153, 0.1938], ["O", 0.1377, 0.2819, 0.1649], ["Si", 0.8514, 0.4882, 0.5232], ["O", 0.3752, 0.9219, 0.4281], ["N", 0.8584, 0.5917, 0.8949], ["O", 0.9355, 0.7593, 0.7524], ["O", 0.7501, 0.8119, 0.4377], ["O", 0.1511, 0.6245, 0.3836], ["O", 0.2798, 0.2054, 0.3595], ["O", 0.1574, 0.3874, 0.334], ["Ga", 0.4246, 0.2409, 0.4381], ["Ga", 0.7547, 0.9582, 0.851], ["Ga", 0.8905, 0.1416, 0.3849], ["Si", 0.2352, 0.298, 0.262], ["O", 0.9585, 0.9527, 0.126], ["O", 0.4108, 0.339, 0.5673], ["O", 0.0131, 0.2081, 0.7049], ["O", 0.9563, 0.7414, 0.3671], ["N", 0.6966, 0.3494, 0.212], ["O", 0.0586, 0.9419, 0.7139], ["O", 0.8704, 0.192, 0.5338], ["Ga", 0.8683, 0.8195, 0.0789], ["Ga", 0.6241, 0.7393, 0.3928], ["O", 0.9538, 0.5267, 0.4461], ["O", 0.5461, 0.3087, 0.3643], ["Ga", 0.3455, 0.1404, 0.8598], ["Si", 0.4496, 0.9586, 0.3272], ["Si", 0.9331, 0.8807, 0.6838], ["Si", 0.4756, 0.2329, 0.6362], ["Si", 0.6258, 0.3917, 0.0911], ["Si", 0.8793, 0.8413, 0.4299], ["O", 0.5681, 0.5409, 0.6268], ["O", 0.7289, 0.1572, 0.386]]}, "run_times": ["r²SCAN and HSE06 on the channel's crystal in our DFT code (8 atoms): 8 s on 16 vCPUs (Intel Xeon).", "melt, quench and vibrations of the glass with PET-MAD, 6 runs (118 atoms): 1,770 to 1,941 s each on 4 vCPUs (Intel Xeon).", "r²SCAN relaxation of the glass in our DFT code, 6 runs (118 atoms): 139 to 835 s each on 16 vCPUs (AMD EPYC).", "levels of the glass in our DFT code, once with HSE06 and twice with dielectric-dependent PBE0, 6 runs (118 atoms): 294 to 612 s each on 16 vCPUs (AMD EPYC).", "melt and quench of the insulator on the channel with PET-MAD, 10 runs (292 atoms): 551 to 3,168 s each on 16 vCPUs (AMD EPYC, Intel Xeon).", "r²SCAN relaxation of the stack in our DFT code, 10 runs (388 atoms): 219 to 612 s each on 16 vCPUs (Intel Xeon)."]}